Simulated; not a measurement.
{"formula": "Pr2Ni7P4", "space_group": "Pmn2_1", "property": "orbital make-up of the electronic states", "method": {"name": "r²SCAN, with Löwdin's projections of the states", "program": "our DFT code", "known_error": "In our tests on 61 crystals, our DFT code and VASP agreed within 0.05 eV on a centre and 1 point on a share nine times in ten, but another choice of orbitals often changes a share by 10 to 60% of itself, and typically moves a centre by 0.1 eV, or by 0.3 for an early metal's d and 0.7 for a metal's p."}, "notes": ["Our DFT code projects the states on free atoms' orbitals, made orthogonal by Löwdin's method, and our own script averages over energy, so counts and shares are approximate.", "A shell's centre is the mean energy of the middle 80% of its filled states, over all its element's atoms, and its marks are the means around their 10% and 90% points. Its count includes its share of the bonds, so a formally empty shell has one too.", "Energies are from the Fermi level, and states are counted down to −12 eV, or −17 for Pr 5d and P 3p. A shell may have gaps between its marks, so its centre is a mean and needn't be a level. Weight in a distant band can pull a mark far out, and the centre too.", "Densities of states are of both spins, and are converged to about 5%, except beside narrow peaks and in dips. Those at the Fermi level are averaged over about 0.1 eV, so beside a steep edge they take in its tail.", "The rest of the states lies in shells that aren't named, such as most elements' outer s, or in no orbital, as between the atoms. Most metals' empty p shells aren't projected on, so their neighbours' counts and shares take in part of that weight.", "The d shell of Pr is wide enough to take in part of the neighbours' states, so its weight in the filled states and at the Fermi level can be too high.", "The remaining notes are on the crystal's structure and ground state.", "Pr is calculated as trivalent, with its 4f electrons held in the core, so their moment and levels are left out. Its PAW file is pslibrary's, regenerated with an added f projector that was set by agreement with VASP."], "caution": "The crystal's structure or ground state is in some doubt; see the notes after the results.", "values": {"filled_shells": {"Pr 5d": {"electrons_per_atom": 2.4, "centre_eV": -3.05, "lower_mark_eV": null, "upper_mark_eV": -0.5}, "Ni 3d": {"electrons_per_atom": 8.9, "centre_eV": -2.25, "lower_mark_eV": -4.3, "upper_mark_eV": -0.9}, "P 3p": {"electrons_per_atom": 3.8, "centre_eV": -4.92, "lower_mark_eV": -6.9, "upper_mark_eV": -1.6}}, "states_at_the_fermi_level_per_eV_per_atom": 0.53, "mean_states_per_eV_per_atom_in_ranges_from_the_fermi_level": {"−1.5 to 0 eV": 0.95, "−0.3 to 0 eV": 0.73, "0 to 0.3 eV": 0.47, "0 to 1.5 eV": 0.39}, "shares_at_the_fermi_level_percent": {"Ni 3d": 59, "P 3p": 17, "Pr 5d": 16, "the rest": 8}, "states_at_the_fermi_level_per_eV_per_atom_of_its_element": {"Pr 5d": 0.53, "Ni 3d": 0.58, "P 3p": 0.3}}, "structure": {"cell": {"a": 3.723, "b": 9.253, "c": 10.664}, "sites": [["Pr", "2a", 0, 0.0736, 0], ["Pr", "2a", 0, 0.4277, 0.2027], ["Ni", "2a", 0, 0.0689, 0.6941], ["Ni", "2a", 0, 0.0872, 0.3086], ["Ni", "2a", 0, 0.3148, 0.7763], ["Ni", "2a", 0, 0.4116, 0.514], ["Ni", "2a", 0, 0.6583, 0.4366], ["Ni", "2a", 0, 0.729, 0.8902], ["Ni", "2a", 0, 0.7487, 0.1146], ["P", "2a", 0, 0.179, 0.5045], ["P", "2a", 0, 0.4839, 0.9217], ["P", "2a", 0, 0.8298, 0.7039], ["P", "2a", 0, 0.8383, 0.299]], "relaxed_in": "r²SCAN", "starting_structure": "a measured one from the Crystallography Open Database"}, "ground_state": {"method": "r²SCAN", "program": "our DFT code", "energy_above_hull_meV_per_atom": 1, "magnetic_order_without_4f_moments": "none"}, "notes_on_the_results": {"notes": ["Part of Pr 5d lies far down, among the s bands, which pull its lower mark down to −8.7 eV, so that isn't given as a value.", "Within 1.5 eV of the Fermi level the density of states, per eV and atom and averaged over about 0.1 eV, is highest (2.00) at the lower end of that range. Within 1.5 eV of the Fermi level it is lowest (0.20) at the upper end of that range.", "The remaining notes are on the crystal's structure and ground state.", "The crystal's relaxation moved far from the starting structure."]}, "run_times": {"this_property": ["Our DFT code, r²SCAN single point with density of states (26 atoms, 160 k-points, 882-point k-mesh for the density of states): 4.3 min on 16 vCPUs (AMD EPYC)."]}}